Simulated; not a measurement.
{"formula": "TiCrGaC", "space_group": "P6_3mc", "property": "relaxed structure and formation energy", "method": {"name": "r²SCAN", "program": "dft", "known_error": "On magnetic metals in our tests, it missed measured formation enthalpies by 0.08 eV per atom and volumes by 2% on average. Its competing phases and elements may have used any of our builds. Put on one zero, their energies agreed within 0.13 meV per atom in nine of ten, but about one magnetic run in fifty ended in another state."}, "notes": ["A learned potential took the relaxation's first steps, and DFT finished it. No distortion of lower symmetry was looked for, except any that an order of spins or orbitals brings, so the crystal may be unstable against one.", "The hull is built from a list of measured and predicted phases of these elements, in the same method. Most of those were relaxed by a learned potential and then loosely by DFT, which in a few left the potential's cell as it was.", "In our tests the cohesive energies of 22 transition metals missed by 0.4 eV per atom on average, and a compound carries its elements' errors in proportion.", "The states at the Fermi level are averaged over about 0.1 eV.", "Our list of phases has no other structure of this formula, so none was compared.", "r²SCAN puts the magnetic metals Cr, Fe and Co too low in energy beside many of their compounds, so one that has been made can seem unstable, most of all where that element is among its competing phases. In our tests, the formation energies of CoSb, Co₂P, Zr₂Co, HfCo₂, FeGe, FeSi and Cr₃Si lay about 0.1 to 0.2 eV per atom above measured ones, but those of Pt's alloys with Cr or Fe (CrPt₃, FePt, FePt₃ and Fe₃Pt) lay about as far below.", "r²SCAN can give a metal moments that are too large, or that the real one lacks, and can choose the wrong order."], "caution": "Some of these results are doubtful; see the notes after them.", "structure": {"cell": {"a": 2.987, "c": 12.886}, "sites": [["Ti", "2b", "1/3", "2/3", 0], ["Cr", "2b", "1/3", "2/3", 0.3287], ["Ga", "2b", "1/3", "2/3", 0.6701], ["C", "2a", 0, 0, 0.4081]], "relaxed_in": "r²SCAN", "before_relaxation": {"source": "a calculated one from the Open Quantum Materials Database", "space_group": "P6_3mc", "cell": {"a": 2.967, "c": 12.921}, "sites": [["Ti", "2b", "1/3", "2/3", 0], ["Cr", "2b", "1/3", "2/3", 0.3297], ["Ga", "2b", "1/3", "2/3", 0.672], ["C", "2a", 0, 0, 0.4067]]}}, "values": {"formation_energy_eV_per_atom": -0.473, "energy_above_hull_meV_per_atom": 80, "cohesive_energy_eV_per_atom": 5.13, "band_gap_eV": 0.0, "states_at_fermi_level_per_eV_per_atom": 0.35, "unenhanced_sommerfeld_coefficient_mJ_per_K2_per_mol_of_atoms": 0.82, "density_g_per_cm3": 6.06, "volume_Å3_per_atom": 12.45, "magnetic_order": "antiferromagnetic", "kind_of_order_is_decided_in_this_method": true, "net_moment_μB_per_formula_unit": 0.0, "dimensions_of_bonding": 3, "is_polar": true, "nearest_neighbours_Å": {"Cr–C": 2.01, "Ti–C": 2.09, "Cr–Ga": 2.67}, "neighbours": {"Ti": "3 C at 2.09 Å, 3 Ga at 2.79 Å, 3 Cr at 2.80 Å and 6 Ti at 2.99 Å", "Cr": "3 C at 2.01 Å, 3 Ga at 2.67 Å, 3 Ti at 2.80 Å and 6 Cr at 2.99 Å", "Ga": "3 Cr at 2.67 Å, 3 Ti at 2.79 Å and 6 Ga at 2.99 Å [anticuboctahedron]", "C": "3 Cr at 2.01 Å and 3 Ti at 2.09 Å [CCr₃Ti₃ octahedron, angles 86 to 96°]"}, "lowest_mixture_of_other_formulas": [{"formula": "TiC", "space_group": "Fm-3m", "share_of_atoms": 0.5, "formation_energy_eV_per_atom": -0.98, "structure_is_from": "the Materials Project"}, {"formula": "CrGa", "space_group": "P4/mmm", "share_of_atoms": 0.5, "formation_energy_eV_per_atom": -0.126, "structure_is_by_analogy": true}], "energy_above_that_mixture_meV_per_atom": 80}, "notes_on_the_results": {"notes": ["Through its 3 C, Ti shares edges with 3 Cr, and corners with 6 Ti (Ti–C–Ti 91°) and 3 Cr. Through its 3 C, Cr shares edges with 3 Ti, and corners with 3 Ti and 6 Cr (Cr–C–Cr 96°). That count leaves out Ga.", "The formation energy is relative to ω-Ti (lower in r²SCAN than its usual form), antiferromagnetic bcc Cr, α-Ga and graphite.", "A non-collinear magnetic order, of which none was calculated, is likely to be lower.", "In its magnetic order, a distortion strains the crystal by up to 0.2% and shifts atoms by up to 0.01 Å, which is averaged out in the structure that is given."]}, "run_times": {"relaxation_and_ground_state": ["The learned potential PET-OMat, first guess at the structure, which DFT may not use (8 atoms): 9 s on 4 vCPUs (AMD EPYC).", "r²SCAN single point, 13 runs (8 atoms): from 8 s (507 k-points, light settings) to 41 s (1,024 k-points, spin-polarised) on 4 vCPUs (AMD EPYC), summing to 3.6 min.", "r²SCAN single point, 14 runs (spin-polarised): from 9 s (16 atoms, 294 k-points, light settings) to 62 s (32 atoms, 256 k-points) on 16 vCPUs (AMD EPYC), summing to 5.9 min.", "r²SCAN relaxation, 5 runs (spin-polarised): from 22 s (8 atoms, 507 k-points, 11 steps) to 2.0 min (32 atoms, 100 k-points, 8 steps) on 16 vCPUs (AMD EPYC), summing to 3.8 min.", "r²SCAN single point with band energies (32 atoms, 256 k-points, bands at 140 k-points, spin-polarised): 2.3 min on 16 vCPUs (AMD EPYC).", "Together these used 3.5 vCPU-hours."]}}